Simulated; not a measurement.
{"formula": "C6H10N2Na2O10S2Zn", "space_group": "P2_1/c", "property": "band gap", "method": {"name": "HSE06, without phonons or spin–orbit coupling, but for the values that name the coupling", "program": "dft"}, "notes": ["Coordinates of k are in the reciprocal axes of the conventional cell."], "structure": {"cell": {"a": 13.081, "b": 6.123, "c": 8.432, "beta": 98.59}, "sites": [["Na", "4e", 0.466, 0.1207, 0.3062], ["Zn", "2a", 0, 0, 0], ["C", "4e", 0.0643, 0.6054, 0.2037], ["C", "4e", 0.1638, 0.5098, 0.2996], ["C", "4e", 0.2377, 0.6999, 0.3465], ["O", "4e", 0.0183, 0.0951, 0.2368], ["O", "4e", 0.0745, 0.6919, 0.0725], ["O", "4e", 0.3583, 0.5078, 0.5795], ["O", "4e", 0.3962, 0.0385, 0.8059], ["O", "4e", 0.4299, 0.6911, 0.9421], ["N", "4e", 0.1416, 0.1127, 0.9402], ["H", "4e", 0.1212, 0.2319, 0.4048], ["H", "4e", 0.2051, 0.1161, 0.0258], ["H", "4e", 0.198, 0.0955, 0.7165], ["H", "4e", 0.2098, 0.6983, 0.9376], ["H", "4e", 0.2456, 0.7027, 0.7408], ["S", "4e", 0.3645, 0.6123, 0.425]], "relaxed_in": "r²SCAN+rVV10", "starting_structure": "a measured one from the Crystallography Open Database"}, "values": {"band_gap_eV": 6.16, "gap_type": "direct", "valence_top_at": "Γ", "conduction_bottom_at": "Γ", "least_direct_gap_eV": 6.16, "band_gap_with_spin_orbit_eV": 6.16}, "ground_state": {"method": "r²SCAN+rVV10", "program": "dft", "energy_above_hull_meV_per_atom": 138, "band_gap_eV": 4.78, "magnetic_order": "none"}, "notes_on_the_results": {"notes": ["The valence bands are as high at the zone-boundary point k = (0.5, 0, 0), to within 0.01 eV.", "Spin–orbit coupling doesn't change the gap in r²SCAN on this structure, and so is taken not to change HSE06's."], "on_the_method": {"known_error": "In our tests on 19 crystals other than halides to which it gave over 6 eV, HSE06 missed the measured gap, mostly an edge of absorption, by 0.65 eV on average, and was usually too narrow."}}, "run_times": {"this_property": ["HSE06 single point with band energies (66 atoms, 12 k-points, bands at 6 k-points): 31 s on 32 vCPUs (AMD EPYC).", "r²SCAN single point, 2 runs (66 atoms): 11 s (18 k-points) and 17 s (60 k-points) on 16 vCPUs (AMD EPYC).", "r²SCAN single point with band energies, 2 runs (66 atoms, 18 k-points): 13 s (bands at 5 k-points) and 21 s (bands at 42 k-points) on 16 vCPUs (AMD EPYC).", "r²SCAN+SOC single point with band energies (66 atoms, 18 k-points, with a search for the band edges over many further k-points): 44 s on 16 vCPUs (AMD EPYC).", "Together these used 45 vCPU-minutes.", "Of these, the runs added for a study of the band edges with spin–orbit coupling (methods run: r²SCAN, r²SCAN+SOC) used 28 vCPU-minutes.", "A calculation may also rest on runs that weren't added for it."]}}